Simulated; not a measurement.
{"formula": "Cs2AgBiCl6", "space_group": "Fm-3m", "property": "the elastic constants, and the bulk, shear and Young's moduli, in a hybrid", "method": {"name": "small strains in a hybrid, starting from the crystal as relaxed in HSEsol", "program": "dft", "run_in": "HSEsol", "as_run": ["The DFT code strained the relaxed crystal in HSEsol. Its stresses are corrected for a coarse k-mesh by runs of r²SCAN."], "in_general": "The crystal is strained slightly along each independent direction, in the hybrid that relaxed it and its own magnetic order. Each cell's atoms are relaxed on a coarse k-mesh, and r²SCAN's change of stress on a fine one corrects for that, except in a magnetic or correlated insulator, or where a strain nearly closes r²SCAN's gap. The moduli are Hill's means at 0 K. The DFT code relaxes the crystal and each strained cell's atoms, and gives the stresses. Our own scripts combine them and fit the constants."}, "notes": ["The DFT code strained the relaxed crystal in HSEsol. Its stresses are corrected for a coarse k-mesh by runs of r²SCAN."], "structure": {"cell": {"a": 10.702}, "sites": [["Cs", "8c", 0.25, 0.25, 0.25], ["Ag", "4a", 0, 0, 0], ["Bi", "4b", 0.5, 0.5, 0.5], ["Cl", "24e", 0.2497, 0, 0]], "relaxed_in": "HSEsol", "starting_structure": "a measured one from the Crystallography Open Database"}, "values": {"bulk_modulus_in_GPa": 29, "shear_modulus_in_GPa": 10, "Young's_modulus_in_GPa": 27}, "notes_on_the_results": {"notes": ["Elastic constants in GPa (atoms relaxed under strains of about 1%): C₁₁ = 47.2, C₁₂ = 19.7, C₄₄ = 8.2.", "A polycrystal, by Hill's mean: bulk modulus 28.8 GPa, shear modulus 10.1 GPa, Young's modulus 27.1 GPa, Poisson's ratio 0.34.", "Held at the hybrid's lattice and not its own, and with its atoms relaxed, r²SCAN gives a bulk modulus of 33.6 GPa and a shear modulus of 12.0 GPa."]}, "run_times": {"this_calculation": ["r²SCAN relaxation in a fixed cell for the elastic constants, 3 runs (10 atoms, 4×4×4 k-mesh): from 26 s (3 steps) to 56 s (5 steps) on 4 vCPUs, summing to 2.3 min.", "HSEsol relaxation in a fixed cell for the elastic constants, 2 runs (10 atoms, 16 k-points): 38 s (3 steps) and 54 s (4 steps) on 16 vCPUs.", "r²SCAN single point for the elastic constants, 4 runs (10 atoms): from 7 s (16 k-points) to 11 s (4×4×4 k-mesh) on 4 vCPUs (AMD EPYC), summing to 35 s.", "Together these used 36 vCPU-minutes."]}}